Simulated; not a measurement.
{"formula": "Sc2(CN2)3", "space_group": "R-3c", "property": "point defect", "of": {"defect": "interstitial H"}, "method": {"name": "r²SCAN supercell at one k-point, searched from several starting structures in PBEsol, corrected for its size, and set against HSE06's band edges", "program": "VASP 6.6.1, with our DFT code for the band edges and the permittivity, and pydefect 0.10.1 for the correction", "known_error": "Hydrogen's levels were 0.07 eV from measured ones on average in eight semiconductors, though in wide gaps it came out deep where a shallow state is also seen; formation energies were 0.5 eV off for Schottky and Frenkel pairs, nearly all in halides, and a like calculation of neutral oxygen vacancies was 0.8 eV off."}, "notes": ["Charges from +1 to −1 were calculated, in a supercell of 66 atoms whose images lie 10.2 Å apart. There, at one mean-value k-point, away from Γ, VASP relaxed ten defect structures with PBEsol, and then, with r²SCAN, the best at each charge that the defect held. A relaxation stops, often at its first step in the second functional, once it is predicted to gain under 4 meV more in the first or 8 meV in the second, and that gain is counted. One that runs out of steps may have up to 50 meV left. The size correction (after Kumagai and Oba) uses a static permittivity of 7.6 to 18.4 by axis.", "Only its likeliest places were calculated, so a lower one may have been missed. Only the nearest neighbours are listed, so longer bonds may be left out. HSE06 often makes so wide a gap too narrow, by a few tenths of an eV or, in the widest, by over 2 eV, so levels may lie further from one edge or both than is given, and one just inside the true gap may be missed. The edges' error also passes into the formation energies of charged states, and of those with a shallow or localised carrier.", "The remaining notes are on the crystal's structure and ground state.", "The gap in r²SCAN is typically 20 to 30% too narrow, by our tests."], "values": {"host_band_gap_eV": 4.67, "stable_charges": [1, -1], "transition_levels": [{"charges": "+1/-1", "above_valence_band_eV": 2.83, "below_conduction_band_eV": 1.84}], "formation_energy_with_fermi_level_at_valence_band_top_eV": {"+1": -1.14, "-1": 4.52}, "formation_energy_with_fermi_level_in_mid_gap_eV": 1.2, "growth_for_these_energies": {"favours_the_defect": "most", "chemical_potentials_from_elements_at_0_K_eV": {"H": -0.71}, "in_equilibrium_with": ["H₂ gas at 1000 K and 1 bar"]}}, "structure": {"cell": {"a": 5.958, "c": 28.96}, "sites": [["Sc", "12c", 0, 0, 0.1649], ["C", "18e", 0.3026, 0, 0.25], ["N", "36f", 0.0011, 0.4021, 0.957]], "relaxed_in": "r²SCAN", "starting_structure": "a calculated one from the Materials Project"}, "ground_state": {"method": "r²SCAN", "program": "our DFT code", "energy_above_hull_meV_per_atom": 0, "magnetic_order": "none"}, "notes_on_the_results": {"notes": ["Aligned by the mean electrostatic potential, HSE06's valence-band top lies 0.46 eV below r²SCAN's, and its conduction-band bottom 0.50 eV above r²SCAN's, whose gap is 3.71 eV with the supercell's settings. Unless it is said below, a deep level stays put while those edges move, so its depth changes by that edge's shift.", "The level (+1/−1) takes more than one electron at once (negative U), and there the charge 0 lies 0.37 eV higher with its electron self-trapped (and its self-interaction taken out).", "At a charge of +1, it has 1 N at 1.02 Å. At a charge of −1, it has 1 C at 1.09 Å.", "The following capture's numbers are only for information, and aren't settled, since one of its two states is never stable. At a charge of 0 the defect can capture a hole from the valence-band top, which frees 3.20 eV. The atoms then move, by 2.8 amu^½ Å in mass-weighted distance, and give 1.78 eV to phonons, so the emission peaks at 1.42 eV. Of that relaxation, 0.29 eV is the correction for the cell's size, mostly for the ions' polarisation beyond it. The motion and its forces are only those within the cell. By the forces that set off that motion, the phonons' mean energy is 95 meV, and so the Huang–Rhys factor is 19. That makes the band 0.97 eV wide at half its height in the cold, and 0.99 eV at 300 K. The two states' parabolas cross 0.28 eV up, which is the classical barrier to capture without light. Any error in HSE06's gap passes into these energies. This capture is at the level (+1/0), 3.20 eV above the valence-band top and 1.47 eV below the conduction-band bottom. That isn't among the levels above, since the state at a charge of 0 misses being stable by 0.37 eV where it comes nearest. In that state the electron traps itself. 31% of its orbital is on one C, with 37% in all on two N and 9% on one Sc nearby. The C's 2 bonds to N, of 1.19 to 1.28 Å, lengthen by 0.06 Å. The angle between those two bonds closes from 176° to 140°.", "With the Fermi level at the valence-band top, the formation energy is 2.06 eV at a charge of 0. By these runs that charge is never stable.", "H₂ is taken as no richer than at 1000 K and 1 bar, and all else is at 0 K. With the Fermi level less than 1.14 eV above the valence-band top, or less than 0.15 eV below the conduction-band bottom, its energy is below zero, so it would form until it had pushed the Fermi level back."]}, "run_times": {"this_property": ["Our DFT code, r²SCAN single point (22 atoms, 32 k-points): 6 s on 4 vCPUs (AMD EPYC 9R45).", "Our DFT code, HSE06 single point with band energies (22 atoms, 25 k-points, bands at 6 k-points): 93 s on 16 vCPUs (AMD EPYC).", "Our DFT code, r²SCAN single point with band energies (22 atoms, 64 k-points, bands at 4 k-points): 9 s on 4 vCPUs (AMD EPYC).", "Our DFT code, r²SCAN DFPT Γ-point phonons, permittivity and Born charges with their ground state (22 atoms, 32 k-points, further k-points of its own for the field's response): 82 s on 4 vCPUs (Intel Xeon 6975P-C).", "pydefect, finite-size charge corrections, 14 runs: 2 to 3 s each on 4 vCPUs (AMD EPYC), summing to 38 s.", "Its runs, timed or not, include those on the perfect crystal, and any on an element, but not those behind its hull of competing phases."]}}